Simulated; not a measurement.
{"formula": "BaMoTeO5F2", "space_group": "P2_1/c", "property": "spin–orbit splittings at the band edges", "method": {"name": "r²SCAN with spin–orbit coupling", "program": "dft", "known_error": "In our tests on 11 semiconductors with no atom heavier than tellurium, r²SCAN's split-off energies were typically 5% under the measured ones (in Carrier and Wei, arXiv:cond-mat/0403409), while its gaps are usually too narrow, and its spin splittings have had only one test against measurement (Sakano et al., arXiv:1205.3005)."}, "notes": ["The bands, and so the gap, were made self-consistent with spin–orbit coupling, with no atom moved.", "The crystal has an inversion, which with time reversal keeps every level twofold, so no band's spins are split.", "Coordinates of k are in the reciprocal axes of the conventional cell.", "The remaining notes are on the crystal's structure and ground state.", "In a wide-gap oxide of Ti, V, Nb, Ta, Mo or W, the gap in r²SCAN is typically 0 to 15% below the measured edge of absorption, by our tests."], "values": {"r²SCAN_gap_without_the_coupling_eV": 3.03, "r²SCAN_gap_with_the_coupling_eV": 3.02, "valence_top_at": "zone-boundary point k = (0.5, 0, 0)", "conduction_bottom_at": "zone-boundary point k = (0.5, 0, 0)", "valence_spin_splitting_meV": 0, "valence_spin_splitting_coefficient_α_eV_Å": 0, "conduction_spin_splitting_meV": 0, "conduction_spin_splitting_coefficient_α_eV_Å": 0}, "structure": {"cell": {"a": 5.46, "b": 10.113, "c": 12.326, "beta": 115.94}, "sites": [["Ba", "4e", 0.0822, 0.0411, 0.346], ["Mo", "4e", 0.3833, 0.2383, 0.644], ["Te", "4e", 0.4311, 0.6136, 0.5688], ["O", "4e", 0.2771, 0.1008, 0.1481], ["O", "4e", 0.2874, 0.1634, 0.759], ["O", "4e", 0.2699, 0.7408, 0.765], ["O", "4e", 0.2898, 0.5155, 0.4054], ["O", "4e", 0.4062, 0.2483, 0.9862], ["F", "4e", 0.0099, 0.6718, 0.9746], ["F", "4e", 0.4175, 0.0336, 0.6016]], "relaxed_in": "r²SCAN", "starting_structure": "a measured one from the Crystallography Open Database"}, "ground_state": {"method": "r²SCAN", "program": "dft", "energy_above_hull_meV_per_atom": 0, "magnetic_order": "none"}, "notes_on_the_results": {"notes": ["Without the coupling, neither edge is a threefold level that lies clear of the other bands, so no split-off energy is given."]}, "run_times": {"this_property": ["r²SCAN+SOC single point with band energies (40 atoms, 16 k-points, with a search for the band edges over many further k-points): 46 s on 16 vCPUs (AMD EPYC)."]}}